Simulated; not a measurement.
{"formula": "NdN", "space_group": "Fm-3m", "property": "relaxed structure and ground state", "method": {"name": "MS2", "program": "VASP 6.6.1", "in_general": "The crystal is relaxed with density functional theory in VASP, a plane-wave PAW code, using MS2, a meta-GGA functional, with spin. DFT starts from a learned potential's guess (PET-MAD or PET-OMat) where that lies near the starting structure, and from the starting structure too where the guess goes far. A few collinear magnetic orders are tried wherever a moment survives, and the relaxation keeps the starting symmetry unless such an order lowers it. All this is at 0 K, for perfectly ordered crystals, without zero-point energy, spin–orbit coupling, a Hubbard U or long-range dispersion forces. VASP gives the energies, forces and stresses, and our own optimiser moves the atoms and the cell, with the stress corrected for the finite cutoff. In our tests, runs on one structure settled in states up to 0.17 eV per atom apart, and volumes were up to 8% too small.", "caveats": ["Holding 4f in the core can leave false steps in formation energy against La and Lu, which keep it in the valence. We haven't measured them in MS2. A frozen 4f shell overstates the lanthanides' contraction. In our r²SCAN tests against measured cells, insulators' volumes were typically 2% too large with Pr or Nd and 1 to 2% too small with Dy to Tm, against 0.5% too large with Y, La or Lu.", "Our PAW files hold the 4f electrons of Nd in the core, as those of a trivalent ion, so its 4f moments and levels are left out unless a method treats that shell by name."]}, "notes": ["Nd is calculated as trivalent, with its 4f electrons held in the core, so their moment and levels are left out.", "Holding 4f in the core can leave false steps in formation energy against La and Lu, which keep it in the valence. We haven't measured them in MS2. A frozen 4f shell overstates the lanthanides' contraction. In our r²SCAN tests against measured cells, insulators' volumes were typically 2% too large with Pr or Nd and 1 to 2% too small with Dy to Tm, against 0.5% too large with Y, La or Lu."], "values": {"volume_Å3_per_atom": 16.76, "density_g_per_cm3": 7.84, "formation_energy_eV_per_atom": -1.412, "band_gap_eV": 0.0, "magnetic_order_without_4f_moments": "none"}, "structure": {"cell": {"a": 5.118}, "sites": [["Nd", "4a", 0, 0, 0], ["N", "4b", 0.5, 0.5, 0.5]], "relaxed_in": "MS2", "starting_structure": "a measured one from the Crystallography Open Database", "before_relaxation": {"space_group": "Fm-3m", "cell": {"a": 5.132}, "sites": [["Nd", "4a", 0, 0, 0], ["N", "4b", 0.5, 0.5, 0.5]]}}, "measured": ["Measured at an unlisted temperature: a = 5.132 Å (Monatshefte für Chemie 111, 945, 1980; COD 1537963). The relaxed volume is 0.8% smaller."], "notes_on_the_results": {"notes": ["Relaxed NdN: space group Fm-3m, 2 atoms in the primitive cell, 16.76 Å³ per atom, 7.84 g/cm³", "Neighbours: Nd has 6 N at 2.56 Å and 12 Nd at 3.62 Å [NdN₆ octahedron]. N has 6 Nd at 2.56 Å.", "Formation energy: −1.412 eV per atom, from double hcp Nd (space group P6_3/mmc) and N₂ molecules.", "Magnetism: no moments. No lower state came from starting with parallel spins. Nd's 4f moment is left out, since its 4f electrons are held in the core.", "Band gap (MS2): none, as the valence and conduction bands overlap, by at least 0.06 eV. The density of states at the Fermi level, averaged over about 0.1 eV, is 0.02 per eV per atom."]}, "run_times": {"this_calculation": ["VASP, MS2 single point, 3 runs (2 atoms, light settings): from 17 s (11×11×11 k-mesh) to 30 s (11×11×11 k-mesh, spin-polarised) on 4 vCPUs, summing to 74 s.", "The learned potential PET-OMat, finite-difference Hessian to precondition DFT's relaxation, 2 runs (2 atoms): 8 to 11 s each on 4 vCPUs (AMD EPYC).", "VASP, MS2 relaxation, 2 runs (2 atoms, 3 steps): 90 s (11×11×11 k-mesh) and 2.0 min (15×15×15 k-mesh) on 4 vCPUs (AMD EPYC).", "VASP, MS2 single point with band energies (2 atoms, 11×11×11 k-mesh, bands at 529 k-points): 2.2 min on 4 vCPUs (AMD EPYC).", "Together these used 29 vCPU-minutes."]}}